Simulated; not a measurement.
{"step": "[CH3][N]1[Si]2[N]([CH3])[C]12[CH3]* → cyclo[C(CH3)N(CH3)SiN(CH3)]*", "face": "Ni(111)", "about": "Part of a network of reactions for the thermal atomic layer deposition of Ni on itself. The slab was cut from the crystal at rev-vdW-DF2's lattice (a = 3.497 Å), and is 6.1 Å thick, with its lowest 50% of atoms held. It's a magnet in rev-vdW-DF2, with up to 0.7 μB on an atom, and the learned potentials that proposed its structures take no spin. In rev-vdW-DF2's tests of this slab with Cl, CO and an adatom, a finer k-mesh than the energies' moved an energy of adsorption by up to 0.01 eV (0.8%), a wider cell (where the site was the same) by 0.007 eV (0.4%), and more held layers by 0.01 eV (0.6%), where the percentages are of those energies' mean size. r²SCAN+rVV10 makes the clean slab a stronger magnet than rev-vdW-DF2 does (0.81 μB an atom against 0.65), and can stand apart on it: counted from CH₄ and H₂, it puts a C atom 0.48 eV higher, against at most 0.13 on the pure metals without spin.", "method": "Plane-wave PAW DFT in our DFT code. rev-vdW-DF2 made the structures and vibrations, from starts that learned potentials proposed, and r²SCAN+rVV10, optB88-vdW and RPBE are single points on those structures. optB88-vdW is close kin to rev-vdW-DF2, so their agreement shows little, and RPBE has no dispersion, so it binds large fragments too weakly. A star marks what is adsorbed. Each fragment is alone in its cell on a clean face, where a film that grows is crowded and rough. Energies are electronic, with no zero-point energy unless they say so. The slab is Ni64, with its lowest 32 atoms held, in a cell of 0.85 nm² by 25 Å, with a dipole correction. Its k-mesh is 2×2 shifted for structures and 3×3 shifted for energies, which are extrapolated from a Gaussian smearing of 0.2 eV. Each energy had a search for lower electronic states. rev-vdW-DF2's also tested for a magnet, and the other methods have spin only where it found one. Wavenumbers are with the slab held still, so by the reduced mass the stretch of a bond to one of its atoms is too low, by up to about half where that atom is much the lighter. Reactants and products are each at their lowest found, and apart, from runs that aren't among those timed here. Atoms count as bonded within 1.22 times the sum of their covalent radii plus 0.1 Å, and hollows of different stacking aren't told apart.", "search": "The learned potential PET-MAD began 36 scans and 80 guesses with the bonds half made, and refined the lowest, which it also tried at 24 other places. Another learned potential climbed from 32 copies of the lowest tops. DFT tried 2 of the lowest paths, and a lower one may exist. Moves between sites and conformers are taken to be faster than the step. One calculator jumped between all these structures, which is the likely cause of any warning on its trajectory's energy.", "known_errors": ["Against 15 barriers of small molecules on Ru, Rh, Ir and NiAl, derived from measurements (three are those of functionals that match molecular beams, one of them RPBE), the mean absolute error was 0.41 eV (46% of the mean size) in rev-vdW-DF2, 0.50 (55%) in r²SCAN+rVV10, 0.35 (39%) in optB88-vdW and 0.16 (18%) in RPBE. On average rev-vdW-DF2 put the 7 from the gas 0.56 eV (77%) too low, the 5 splittings on the surface 0.29 eV (31%) too low and the 3 recombinations 0.28 eV (22%) too high. In rev-vdW-DF2, 29 differences between them of over 0.2 eV (0.87 on average) were 58% off, and 86% had the right sign. So rev-vdW-DF2 missed our pass mark (0.2 eV and 25%, with differences under 50% off and 85% right in sign). RPBE met it. Trends between faces are barely tested. No measured case had a halogen, a precursor or a large ligand, or was on Mo or a silicide.", "A random 162 steps were searched again on PET-MAD alone, about three times as hard and from another seed. In rev-vdW-DF2 its top was over 0.1 eV lower (about 14% of a typical barrier) in 24, and that much higher in 11. Only 10 of the lower ones were converged saddles that lead to the products, and those were at most 0.5 eV lower.", "As a test of the program alone, VASP made r²SCAN+rVV10 single points on the same structures for 1099 steps of smaller fragments without spin. Its barriers differed from our DFT code's by a mean 0.004 eV (0.6% of their mean size), and by at most 0.03."], "outcome": "The top is a saddle that was converged on DFT's forces, with a negative curvature along its mode. DFT relaxations from its two sides gave the structures before and after it. Those could stop at 0.05 eV/Å, so either may be a shelf and no true minimum. The Si–C distance is already 2.47 Å in the minimum before this saddle, which is past what counts as a bond. ", "top_above_the_reactants_eV": {"r²SCAN+rVV10": 0.75, "optB88-vdW": 0.87, "RPBE": 1.85}, "reaction_energy_eV": {"rev-vdW-DF2": 0.43, "r²SCAN+rVV10": 0.35, "optB88-vdW": 0.45, "RPBE": 1.4, "range": "1.05 eV, 160% of their mean size (0.10 eV without RPBE)", "signs": "agree"}, "rates": {"about": "By transition-state theory, at kT/h over the highest in free energy of the top and the two sides, with no tunnelling, diffusion or count of equivalent paths. Where two fragments meet, a constant is per site, and is to be multiplied by both coverages. The adsorbate's atoms vibrate harmonically on a rigid slab, with imaginary modes and those under 50 cm⁻¹ raised to that, which understates the entropy of what is loosely bound.", "°C": [200, 300, 400], "forward": {"rev-vdW-DF2_zero_point_change_to_the_top_eV": -0.03, "rev-vdW-DF2_prefactor_over_the_top_at_300_°C_per_s": "4.3e+09", "log10_rate_constant_per_s": {"rev-vdW-DF2": [1.2, 2.7, 3.7], "r²SCAN+rVV10": [2.0, 3.3, 4.2], "optB88-vdW": [0.8, 2.3, 3.3], "RPBE": [-9.7, -6.4, -4.0], "range": [11.7, 9.7, 8.2], "range_without_RPBE": [1.2, 1.0, 0.9]}}, "backward": {"rev-vdW-DF2_zero_point_change_to_the_top_eV": -0.03, "rev-vdW-DF2_prefactor_over_the_top_at_300_°C_per_s": "7.1e+12", "log10_rate_constant_per_s": {"rev-vdW-DF2": [9.0, 9.7, 10.2], "r²SCAN+rVV10": [8.9, 9.7, 10.2], "optB88-vdW": [8.7, 9.5, 10.0], "RPBE": [8.4, 9.2, 9.8], "range": [0.6, 0.5, 0.4], "range_without_RPBE": [0.3, 0.2, 0.2]}}}, "in_rev-vdW-DF2": {"apart": {"[CH3][N]1[Si]2[N]([CH3])[C]12[CH3]*": "Si to 3 Ni", "cyclo[C(CH3)N(CH3)SiN(CH3)]*": "C to 1 Ni; N to 1 Ni (×2); Si to 3 Ni"}, "along_the_path": {"before": {"eV_against_the_top_on_the_structures_mesh": -0.39, "parting_Si6–C12_Å": 2.47, "bonded": "N to 1 Ni (×2); Si to 3 Ni; C to 1 Ni"}, "top": {"eV_against_the_top_on_the_structures_mesh": 0.0, "parting_Si6–C12_Å": 2.59, "bonded": "N to 1 Ni; Si to 3 Ni; N to 2 Ni; C to 1 Ni"}, "after": {"eV_against_the_top_on_the_structures_mesh": -0.2, "parting_Si6–C12_Å": 2.8, "bonded": "N to 1 Ni; Si to 3 Ni; N to 2 Ni; C to 1 Ni"}}, "at_the_top": {"bonds_to_the_slab_Å": {"N5–Ni(s)": [2.0], "Si6–Ni(s)": [2.22, 2.33, 2.57], "N7–Ni(s)": [1.98, 2.27], "C12–Ni(s)": [1.96]}, "own_bonds_Å": {"C1–N5": 1.47, "N5–Si6": 1.88, "Si6–N7": 2.23, "N7–C8": 1.48, "N5–C12": 1.46, "N7–C12": 1.45, "C12–C13": 1.51}, "bader_charge_e": -0.04, "bader_charges_e": {"C1": 0.31, "N5": -1.27, "Si6": 1.0, "N7": -1.08, "C8": 0.3, "C12": 0.51, "C13": 0.02}, "work_function_eV": {"clean": 5.33, "with_it": 3.93}, "d_band_centre_of_the_bonded_atoms_when_clean_eV": -1.46, "moment_of_the_cell_μB": {"clean": 41.45, "with_it": 39.86}, "largest_move_of_a_slab_atom_Å": 0.13, "wavenumbers_cm-1": "233i 84 99 129 163 186 199 227 239 256 274 298 305 315 327 416 479 565 608 715 820 986 1004 1069 1077 1086 1095 1126 1146 1211 1345 1382 1389 1408 1411 1421 1426 1432 1439 2893 2900 2906 2965 2968 2992 2995 3010 3027", "structure_Å": "C1 0.00 0.00 2.91; H2 0.31 0.14 3.96; H3 -0.65 0.84 2.61; H4 -0.58 -0.93 2.83; N5 1.17 -0.10 2.03; Si6 2.31 -1.58 1.88; N7 3.40 0.36 1.73; C8 4.43 0.47 2.79; H9 4.02 0.18 3.77; H10 4.84 1.49 2.85; H11 5.25 -0.21 2.54; C12 2.11 1.00 1.95; C13 2.02 2.07 3.00; H14 2.16 1.66 4.02; H15 2.79 2.84 2.82; H16 1.05 2.57 2.95; Ni(s) 0.75 -0.55 0.12; Ni(s) 1.98 -2.78 0.04; Ni(s) 3.33 -0.62 0.01; Ni(s) 4.44 1.52 0.08; Ni(s) 1.94 1.61 0.09"}}, "notes": ["Past the top further bonds part, to give SiN(C(CH3)(NCH3))(CH3)*, so the path doesn't end at the equation's products, and any backward rate follows only from detailed balance."], "run_times": ["a search for a fragment's poses with the learned potential PET-MAD (80 atoms): 943 s on 16 vCPUs (AMD EPYC).", "a search for a step's saddles with the learned potential PET-MAD (80 atoms): 5,692 s on 16 vCPUs (Intel Xeon).", "rev-vdW-DF2 search for a saddle and its ends in our DFT code, with the learned potential PET-MAD choosing the steps, 3 runs (80 atoms): 643 to 4,050 s each on 16 vCPUs (AMD EPYC, Intel Xeon).", "rev-vdW-DF2 relaxation of a slab in our DFT code (64 atoms): 78 s on 16 vCPUs (AMD EPYC).", "rev-vdW-DF2 single point on a slab in our DFT code, with a search for lower electronic states, 3 runs (64 to 80 atoms): 123 to 365 s each on 16 vCPUs (AMD EPYC, Intel Xeon).", "r²SCAN+rVV10 single point on a slab in our DFT code, with a search for lower electronic states, 2 runs (64 to 80 atoms): 676 to 859 s each on 16 vCPUs (AMD EPYC).", "optB88-vdW single point on a slab in our DFT code, with a search for lower electronic states, 2 runs (64 to 80 atoms): 241 to 463 s each on 16 vCPUs (Intel Xeon).", "RPBE single point on a slab in our DFT code, with a search for lower electronic states, 2 runs (64 to 80 atoms): 152 to 187 s each on 16 vCPUs (AMD EPYC, Intel Xeon).", "searches for saddles and their ends with a learned potential, and not DFT (80 atoms): 23 s on one shared H100.", "rev-vdW-DF2 force constants of an adsorbate by finite differences in our DFT code, 3 runs (80 atoms): 1,493 to 2,354 s each on 16 vCPUs (Intel Xeon)."]}